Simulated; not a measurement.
{"formula": "Pb2HgCl4", "space_group": "C2/m", "property": "band gap", "method": {"name": "HSE06, without phonons or spin–orbit coupling, but for the values that name the coupling", "program": "dft", "known_error": "In our tests on ten halides of Tl or Pb, HSE06 without spin–orbit coupling missed the measured gap by 0.3 eV on average, either way."}, "notes": ["The change that spin–orbit coupling makes to the gap is from HSE06 made self-consistent with it.", "In our tests on five halides of Tl or Pb, HSE06's gap with the coupling was 0.4 to 1.0 eV narrower than the measured one."], "values": {"band_gap_eV": 2.32, "gap_type": "direct", "valence_top_at": "Γ", "conduction_bottom_at": "Γ", "least_direct_gap_eV": 2.32, "band_gap_with_spin_orbit_eV": 2.02, "least_direct_gap_with_spin_orbit_eV": 2.02}, "structure": {"cell": {"a": 15.706, "b": 4.252, "c": 7.791, "beta": 114.24}, "sites": [["Pb", "4i", 0.228, 0, 0.2398], ["Hg", "2a", 0, 0, 0], ["Cl", "4i", 0.1628, 0, 0.8042], ["Cl", "4i", 0.3572, 0, 0.6136]], "relaxed_in": "r²SCAN+rVV10", "starting_structure": "a calculated one from the Alexandria database"}, "ground_state": {"method": "r²SCAN+rVV10", "program": "dft", "energy_above_hull_meV_per_atom": 136, "band_gap_eV": 2.03, "band_gap_with_spin_orbit_eV": 1.72, "magnetic_order": "none"}, "run_times": {"this_property": ["HSE06 single point with band energies (7 atoms, 48 k-points, bands at 2 k-points): 18 s on 16 vCPUs (Intel Xeon).", "HSE06 single point (7 atoms, 16 k-points): 10 s on 16 vCPUs (Intel Xeon).", "HSE06+SOC single point (7 atoms, 16 k-points): 65 s on 16 vCPUs (Intel Xeon).", "Together these used 25 vCPU-minutes."]}}